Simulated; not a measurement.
{"formula": "La3Pt2Sn4", "space_group": "C2/m", "property": "optical response and colour of a metal", "method": {"name": "r²SCAN", "program": "dft", "known_error": "In our tests on 21 metals, its reflectance near 633 nm missed the measured one by 4 percentage points in the median, but by 19 to 28 in copper, TiN and AuAl₂, and in an earlier test by 38 in VN."}, "notes": ["The spectrum is that of independent particles, without local fields or spin–orbit coupling. The free electrons' damping isn't calculated, but taken as 0.1 eV. The transitions between bands are smeared by 0.1 eV, and their lifetimes, which would smooth peaks and dips, are left out.", "A reflectance is a flat surface's at normal incidence, and the colour is that of its mirror reflection in daylight. They and ε are means over polarisations. The film is free-standing and has that mean ε, and the sunlight is AM1.5G. The sphere is far smaller than the wavelength, and a value for a range is a mean over photon energy.", "r²SCAN misplaces the f levels of La, so the transitions from or to them are unreliable.", "The lowest plasmon is taken as the first energy at which ε₁ rises through zero with an ε₂ under 2, or under 5 if that zero is sharp. The strongest peak of energy loss can lie far higher. Over 8 eV ε₁ often grazes zero, so the plasmon can be many eV wide, and another zero could have counted. Its energy hasn't been tested against measurement."], "structure": {"cell": {"a": 11.959, "b": 4.7, "c": 9, "beta": 102.78}, "sites": [["La", "2a", 0, 0, 0], ["La", "4i", 0.3431, 0, 0.3429], ["Pt", "4i", 0.4084, 0, 0.7293], ["Sn", "4i", 0.0676, 0, 0.3868], ["Sn", "4i", 0.2675, 0, 0.9143]], "relaxed_in": "r²SCAN", "starting_structure": "a guess, made by putting other elements into a known structure and scaling its cell"}, "values": {"unscreened_plasma_energy_of_free_electrons_eV": 2.51, "least_unscreened_plasma_energy_over_polarisations_eV": 2.08, "polarisation_of_plasmon_and_onset": "in the direction in which the crystal conducts best", "lowest_plasmon_eV": 12.16, "interband_onset_eV": null, "reflectance_percent": {"450 nm": 44, "550 nm": 43, "633 nm": 46, "650 nm": 46}, "permittivity_at_633_nm": {"ε1": 3.8, "ε2": 16}, "interband_ε2": {"0.5 eV": 44, "0.75 eV": 33, "1 eV": 26, "1.25 eV": 19, "1.5 eV": 18, "2 eV": 15, "3 eV": 11, "5 eV": 9.2}, "colour_CIELAB": {"L*": 72, "a*": 2, "b*": 0, "C*": 2}, "sunlight_absorbed_by_an_opaque_piece_percent": 51, "daylight_through_a_10_nm_film_percent": 30, "width_of_hyperbolic_range_eV": 0.0, "absorption_of_a_small_sphere_in_water_um2_per_um3": {"400 to 700 nm": 15, "700 to 1350 nm": 6.7}, "mean_interband_ε2_from_800_to_2500_nm": 27}, "ground_state": {"method": "r²SCAN", "program": "dft", "energy_above_hull_meV_per_atom": 36, "magnetic_order": "none"}, "notes_on_the_results": {"notes": ["The free electrons' plasma energy is 2.51 eV (3.1 at 11° from a, 2.2 along b and 2.1 at 24° from c). The plasmon is given for light polarised in the direction in which the crystal conducts best. That polarisation's ε₁ first rises through zero at 0.91 eV, but with an ε₂ of 16 that is too damped to count as a plasmon. The lowest zero that is sharp, or has little loss, is the plasmon at 12.16 eV.", "For light polarised in the direction in which the crystal conducts best, the ε₂ of the transitions between bands is already over 1 at 0.3 eV, the lowest energy that is looked at, so no onset is given. A clear window, in which it stays under 1 just above the plasmon, is looked for only where the plasmon lies under 5 eV.", "At 633 nm, by axis, ε is −0.98 + 18i at 16° from c, 5.5 + 13i at 29° from a and 7.0 + 16i along b. Depending on the polarisation, the reflectance runs from 41 to 53%, a contrast of 12 points.", "The absorption of a small sphere of it in water has no strong, clear peak between 0.5 and 5 eV, but rises to 54 μm² per μm³ by 5 eV. The sphere's plasmon needs ε₁ near −3.5 and a small ε₂.", "From 3.84 eV to 5.21 eV, ε₁ is negative for one polarisation and positive for another, and that is the widest of several such stretches. But to count as hyperbolic it has to be larger in size than ε₂ in both, and no such range is 0.05 eV wide. Within that stretch it comes nearest at 4.80 eV, where ε is −3.0 + 11i along b and 1.5 + 7.9i at 41° from a."]}, "run_times": {"this_property": ["r²SCAN single point with independent-particle optics (9 atoms, 240 k-points, 177 bands, k·p interpolation between the k-points): 3.0 min on 4 vCPUs (AMD EPYC)."]}}